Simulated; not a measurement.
{"formula": "Ag6IrF12", "space_group": "R-3", "property": "electric field gradients and quadrupole couplings", "method": {"name": "r²SCAN", "program": "dft", "known_error": "These runs use the DFT code's usual PAW data, as the ground state did."}, "notes": ["The gradients are for atoms at rest. Vzz is the tensor's principal value of largest size. A coupling is the size of eQVzz/h, for the isotope's tabulated quadrupole moment Q (Stone, IAEA, INDC(NDS)-0833, 2021). A site's number counts its element's sites in the structure's order.", "Spin–orbit coupling is left out, which can move the gradients at and beside Ir. In our tests it moved some heavy elements' by next to nothing, and Bi's in Bi₂Se₃ by over half.", "The gradients are those of the magnetic state, whose order, uneven filling of the orbitals or slight distortion can give a site a gradient or an asymmetry that the structure's symmetry forbids. Where it makes a site's atoms differ, the largest is given. An NQR line leaves out the hyperfine field of that order, which would split it.", "The gradient at Ir depends on how its open d shell is filled, which spin–orbit coupling, left out here, can change. In our tests on four salts of Fe with nearly degenerate d orbitals, the splittings were mostly 1.6 to 3 times too large.", "The remaining notes are on the crystal's structure and ground state.", "Without a U, r²SCAN can turn an insulating oxide or halide with moments into a metal.", "The magnetic orders were compared without spin–orbit coupling, which is strong on Ir, and can change which is lowest.", "r²SCAN can give a metal moments that are too large, or that the real one lacks, and can choose the wrong order."], "caution": "Some of these results are doubtful; see the notes after them.", "structure": {"cell": {"a": 10.037, "c": 9.741}, "sites": [["Ag", "18f", 0.0386, 0.2497, 0.6487], ["Ir", "3a", 0, 0, 0], ["F", "18f", 0.0197, 0.2273, 0.395], ["F", "18f", 0.0559, 0.1841, 0.8932]], "relaxed_in": "r²SCAN", "starting_structure": "a calculated one from the Open Quantum Materials Database"}, "values": {"sites": {"Ag": {"Vzz_1e21_V_per_m2": 2.73, "asymmetry": 0.32}, "Ir": {"Vzz_1e21_V_per_m2": 13.4, "asymmetry": 0.0, "Vzz_axis": "along c", "isotope": "191Ir", "quadrupole_coupling_size_MHz": 265, "highest_NQR_line_MHz": 133}, "F1": {"Vzz_1e21_V_per_m2": 6.01, "asymmetry": 0.65}, "F2": {"Vzz_1e21_V_per_m2": 15.0, "asymmetry": 0.18}}}, "ground_state": {"method": "r²SCAN", "program": "dft", "energy_above_hull_meV_per_atom": 0, "magnetic_order": "ferromagnetic", "kind_of_order_is_decided_in_this_method": false}, "notes_on_the_results": {"notes": ["By Löwdin's projections in the DFT code, Ir's d orbitals hold 6.75 electrons, and dxy + dx²−y² − (dxz + dyz)/2 − dz² is +0.02, with z along the axis of Vzz. These counts move charge from anions to cations, so they compare only between sites with like neighbours, and to about 0.03 electron. A positive imbalance makes Vzz more positive, but uneven p orbitals, which aren't counted, often outweigh it.", "The gradient at Ir is less sure than the known error says.", "At Ag, F1 and F2, a coarser mesh of k-points may change the gradient by up to a quarter, or by 0.04 × 10²¹ V/m² where it is small.", "The remaining notes are on the crystal's structure and ground state.", "The magnetic order is undecided, since the lowest states are too close to rank with confidence.", "The Ir ions lie on a symmetry axis and, by a rough count from the net moment, may have their d level partly filled, and no run started from a Jahn–Teller distortion that alternates from ion to ion. So r²SCAN could have missed a gap that needs such a distortion, or an order of the orbitals or charges."]}, "run_times": {"this_property": ["r²SCAN single point with electric field gradients (19 atoms, 800 k-points, spin-polarised): 88 s on 16 vCPUs (Intel Xeon).", "r²SCAN single point with electric field gradients on a coarser k-mesh as a check (19 atoms, 320 k-points, spin-polarised): 84 s on 16 vCPUs (Intel Xeon).", "r²SCAN single point (19 atoms, 324 k-points, spin-polarised): 71 s on 16 vCPUs (AMD EPYC).", "Together these used 65 vCPU-minutes."]}}